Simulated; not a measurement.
{"formula": "Pd3Ag2", "space_group": "R-3m", "property": "magnetic ground state among collinear orders", "method": {"name": "r²SCAN", "program": "dft", "known_error": "On metals with no moment on V to Ni or in an f shell in our tests, it told rightly whether a magnet has a net moment or is an antiferromagnet in 4 of 7, gave moments to 7 of 18 that have no magnetic order, and made weak magnets' moments several times too large. Its competing phases and elements may have used any of our builds. Put on one zero, their energies agreed within 0.13 meV per atom in nine of ten, but about one magnetic run in fifty ended in another state."}, "notes": ["The moments are spins alone, and a site's is that within a sphere whose radius is about 0.4 of its atom's shortest bond.", "A label such as Pd1 counts that element's sites, in the structure's order."], "caution": "Some of these results are doubtful; see the notes after them.", "structure": {"cell": {"a": 2.809, "c": 34.609}, "sites": [["Pd", "3a", 0, 0, 0], ["Pd", "6c", 0, 0, 0.3984], ["Ag", "6c", 0, 0, 0.2015]], "relaxed_in": "r²SCAN", "starting_structure": "a calculated one from the Alexandria database"}, "values": {"magnetic_order": "ferromagnetic", "kind_of_order_is_decided_in_this_method": false, "net_moment_μB_per_formula_unit": 0.68, "magnetisation_T": 0.1, "site_moments_μB": {"Pd1": 0.35, "Pd2": 0.19}, "spin_polarisation_at_fermi_level_percent": -51, "list_of_orders": [{"order": "spins opposed in all of the Pd2–Pd2 pairs at 7.06 Å", "energy_meV_per_magnetic_atom": -0.1}, {"order": "parallel spins", "energy_meV_per_magnetic_atom": 0}, {"order": "no moments", "energy_meV_per_magnetic_atom": 9.4}]}, "ground_state": {"method": "r²SCAN", "program": "dft", "energy_above_hull_meV_per_atom": 37}, "notes_on_the_results": {"notes": ["By their coarse meshes of k-points, the list's energies can be several meV off.", "The polarisation is averaged over about 0.1 eV, and is negative since it favours the minority spin.", "The magnetic order is undecided, since the lowest states are too close to rank with confidence. One of them has opposed spins and no net moment, and the values are for another. DFT often gives a metal weak moments that the real one lacks, so this one's may not be real.", "No state is clearly lower than this one, of those found from 11 collinear starts. The list's distances and energies, per Pd, are from rougher runs with fewer k-points, on the structure relaxed from parallel spins. With the two compared states relaxed and with the full k-points, the best other state lies 0.1 meV per Pd lower. That is so slight that parallel spins are shown by convention."]}}